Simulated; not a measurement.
{"series": "Al(CH3)* → Al* + CH3* on IrAl(110)", "what_changes": "the layer that covers the face", "about": "These values are gathered from the members' own records, and the series may have further members that aren't given here. A pair of members is compared in the methods that have both. The methods disagree on it if two put it in opposite orders, each by more than any stated margin, and it's otherwise too close to tell if one is within that margin. Signs are counted likewise. A percentage is null where the mean size is within the margin. Agreement between methods doesn't show that they're right.", "quantities": [{"quantity": "the top above the reactants, in eV", "methods_and_checks": ["Plane-wave PAW DFT. rev-vdW-DF2 made the structures and vibrations, from starts that learned potentials proposed, and r²SCAN+rVV10, optB88-vdW and RPBE are single points on those structures. optB88-vdW is close kin to rev-vdW-DF2, so their agreement shows little. RPBE has no dispersion, so it binds large fragments too weakly, to the slab and to each other. A star marks what is adsorbed. Energies are electronic, with no zero-point energy unless they say so. PET-MAD ran with D3 dispersion. A covered cell keeps its whole layer, and no barrier to getting through that is counted. Against 15 barriers of small molecules on Ru, Rh, Ir and NiAl, derived from measurements (three are those of functionals that match molecular beams, one of them RPBE), the mean absolute error was 0.41 eV (46% of the mean size) in rev-vdW-DF2, 0.50 (55%) in r²SCAN+rVV10, 0.35 (39%) in optB88-vdW and 0.16 (18%) in RPBE. On average rev-vdW-DF2 put the 7 from the gas 0.56 eV (77%) too low, the 5 splittings on the surface 0.29 eV (31%) too low and the 3 recombinations 0.28 eV (22%) too high. In rev-vdW-DF2, 29 differences between them of over 0.2 eV (0.87 on average) were 58% off, and 86% had the right sign. So rev-vdW-DF2 missed our pass mark (0.2 eV and 25%, with differences under 50% off and 85% right in sign). RPBE met it. Trends between faces are barely tested. No measured case had a halogen, a precursor or a large ligand, or was on Mo or a silicide. That check is of clean faces. Among spectators only two values were checked, water's binding among O on Ru and CO's barrier to burning among O on Rh (with 0.44 of a layer, against the measured 0.5), and the mean absolute error was 0.18 eV (20% of the mean size) in rev-vdW-DF2, 0.33 (37%) in r²SCAN+rVV10, 0.18 (21%) in optB88-vdW and 0.27 (30%) in RPBE. These are too few for a pass."], "members": [{"member": "none", "rev-vdW-DF2": 1.61, "r²SCAN+rVV10": 1.88, "optB88-vdW": 1.64, "RPBE": 1.93}, {"member": "Al*, 10 in the cell, or 9.8 a nm²", "note": "Its own record lists doubts.", "rev-vdW-DF2": 0.47, "r²SCAN+rVV10": 0.38, "optB88-vdW": 0.5, "RPBE": 0.42}], "agreement": {"margin": 0.05, "all methods but RPBE": {"on_each_member's_sign": {"agree": 2, "disagree": 0}, "on_each_pair's_order": {"agree": 1, "disagree": 0}}, "all methods": {"on_each_member's_sign": {"agree": 2, "disagree": 0}, "on_each_pair's_order": {"agree": 1, "disagree": 0}}, "r²SCAN+rVV10 against rev-vdW-DF2": {"on_each_member's_sign": {"agree": 2, "disagree": 0}, "on_each_pair's_order": {"agree": 1, "disagree": 0}, "mean_difference": 0.09, "mean_absolute_difference_as_percent_of_the_mean_size": 17.3, "mean_absolute_difference_in_changes_between_members_as_percent_of_their_mean_size": 31.6}, "optB88-vdW against rev-vdW-DF2": {"on_each_member's_sign": {"agree": 2, "disagree": 0}, "on_each_pair's_order": {"agree": 1, "disagree": 0}, "mean_difference": 0.03, "mean_absolute_difference_as_percent_of_the_mean_size": 2.9, "mean_absolute_difference_in_changes_between_members_as_percent_of_their_mean_size": 0.0}, "RPBE against rev-vdW-DF2": {"on_each_member's_sign": {"agree": 2, "disagree": 0}, "on_each_pair's_order": {"agree": 1, "disagree": 0}, "mean_difference": 0.135, "mean_absolute_difference_as_percent_of_the_mean_size": 17.8, "mean_absolute_difference_in_changes_between_members_as_percent_of_their_mean_size": 32.5}}}]}